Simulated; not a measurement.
{"formula": "Dy5Ge3B", "space_group": "P6_3/mcm", "property": "optical response and colour of a metal", "method": {"name": "r²SCAN", "program": "our DFT code", "known_error": "In our tests on 21 metals, its reflectance near 633 nm missed the measured one by 4 percentage points in the median, but by 19 to 28 in copper, TiN and AuAl₂, and in an earlier test by 38 in VN."}, "notes": ["The spectrum is that of independent particles, without local fields or spin–orbit coupling. The free electrons' damping isn't calculated, but taken as 0.1 eV. The transitions between bands are smeared by 0.1 eV, and their lifetimes, which would smooth peaks and dips, are left out.", "A reflectance is a flat surface's at normal incidence, and the colour is that of its mirror reflection in daylight. They and ε are means over polarisations. The film is free-standing and has that mean ε, and the sunlight is AM1.5G. The sphere is far smaller than the wavelength, and a value for a range is a mean over photon energy.", "The 4f electrons of Dy are held in the core, so every transition from or to them is missing.", "The lowest plasmon is taken as the first energy at which ε₁ rises through zero with an ε₂ under 2, or under 5 if that zero is sharp. The strongest peak of energy loss can lie far higher. Over 8 eV ε₁ often grazes zero, so the plasmon can be many eV wide, and another zero could have counted. Its energy hasn't been tested against measurement.", "The remaining notes are on the crystal's structure and ground state.", "Dy is calculated as trivalent, with its 4f electrons held in the core, so their moment and levels are left out. Its PAW file is pslibrary's, regenerated with an added f projector that was set by agreement with VASP."], "values": {"unscreened_plasma_energy_of_free_electrons_eV": 2.24, "least_unscreened_plasma_energy_over_polarisations_eV": 1.69, "polarisation_of_plasmon_and_onset": "along c", "lowest_plasmon_eV": 15.07, "interband_onset_eV": null, "reflectance_percent": {"450 nm": 42, "550 nm": 44, "633 nm": 45, "650 nm": 45}, "permittivity_at_633_nm": {"ε1": 3.6, "ε2": 15}, "interband_ε2": {"0.5 eV": 35, "0.75 eV": 25, "1 eV": 24, "1.25 eV": 24, "1.5 eV": 19, "2 eV": 15, "3 eV": 12, "5 eV": 9.6}, "colour_CIELAB": {"L*": 73, "a*": -1, "b*": 2, "C*": 2}, "sunlight_absorbed_by_an_opaque_piece_percent": 50, "daylight_through_a_10_nm_film_percent": 31, "width_of_hyperbolic_range_eV": 0.0, "absorption_of_a_small_sphere_in_water_um2_per_um3": {"400 to 700 nm": 17, "700 to 1350 nm": 6.8}, "mean_interband_ε2_from_800_to_2500_nm": 24}, "structure": {"cell": {"a": 8.559, "c": 6.409}, "sites": [["Dy", "4d", "1/3", "2/3", 0], ["Dy", "6g", 0.2366, 0, 0.25], ["Ge", "6g", 0.5992, 0, 0.25], ["B", "2b", 0, 0, 0]], "relaxed_in": "r²SCAN", "starting_structure": "a calculated one from the Materials Project"}, "ground_state": {"method": "r²SCAN", "program": "our DFT code", "energy_above_hull_meV_per_atom": 152, "magnetic_order_without_4f_moments": "none"}, "notes_on_the_results": {"notes": ["The free electrons' plasma energy is 2.24 eV (1.7 across c and 3.1 along c). The plasmon is given for light polarised along c, where the crystal conducts best. That polarisation's ε₁ first rises through zero at 1.00 eV, but with an ε₂ of 14 that is too damped to count as a plasmon. The lowest zero that is sharp, or has little loss, is the plasmon at 15.07 eV.", "Up to 8 eV, the mean ε₂ of the transitions between bands has a local peak of 10 at 5.2 eV. For light polarised along c, the ε₂ of the transitions between bands is already over 1 at 0.3 eV, the lowest energy that is looked at, so no onset is given. A clear window, in which it stays under 1 just above the plasmon, is looked for only where the plasmon lies under 5 eV.", "At 633 nm, depending on the polarisation, it reflects 43% across c and 50% along c, a contrast of 7 points.", "The absorption of a small sphere of it in water has no strong, clear peak between 0.5 and 5 eV, but rises to 43 μm² per μm³ by 5 eV. The sphere's plasmon needs ε₁ near −3.5 and a small ε₂.", "From 2.05 eV to 2.70 eV, ε₁ is negative for one polarisation and positive for another, and that is the widest of several such stretches. But to count as hyperbolic it has to be larger in size than ε₂ in both, and no such range is 0.05 eV wide. Within that stretch it comes nearest at 2.56 eV, where ε is 2.5 + 14i across c and −1.7 + 12i along c."]}, "run_times": {"this_property": ["Our DFT code, r²SCAN single point with independent-particle optics (18 atoms, 175 k-points, 266 bands, k·p interpolation between the k-points): 2.0 min on 4 vCPUs (AMD EPYC)."]}}